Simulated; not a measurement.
{"step": "dmap* → CH3N(CH2)CH2CH(CH3)O* + H*", "abbreviations": {"dmap": "1-dimethylamino-2-propoxide, C5H12NO"}, "face": "Ni(111)", "about": "Part of a network of reactions for the thermal atomic layer deposition of Ni on itself. The slab was cut from the crystal at rev-vdW-DF2's lattice (a = 3.497 Å), and is 6.1 Å thick, with its lowest 50% of atoms held. It's a magnet in rev-vdW-DF2, with up to 0.7 μB on an atom, and the learned potentials that proposed its structures take no spin. In rev-vdW-DF2's tests of this slab with Cl, CO and an adatom, a finer k-mesh than the energies' moved an energy of adsorption by up to 0.01 eV (0.8%), a wider cell (where the site was the same) by 0.007 eV (0.4%), and more held layers by 0.01 eV (0.6%), where the percentages are of those energies' mean size. r²SCAN+rVV10 makes the clean slab a stronger magnet than rev-vdW-DF2 does (0.81 μB an atom against 0.65), and can stand apart on it: counted from CH₄ and H₂, it puts a C atom 0.48 eV higher, against at most 0.13 on the pure metals without spin.", "method": "Plane-wave PAW DFT in our DFT code. rev-vdW-DF2 made the structures and vibrations, from starts that learned potentials proposed, and r²SCAN+rVV10, optB88-vdW and RPBE are single points on those structures. optB88-vdW is close kin to rev-vdW-DF2, so their agreement shows little, and RPBE has no dispersion, so it binds large fragments too weakly. A star marks what is adsorbed. Each fragment is alone in its cell on a clean face, where a film that grows is crowded and rough. Energies are electronic, with no zero-point energy unless they say so. The slab is Ni64, with its lowest 32 atoms held, in a cell of 0.85 nm² by 22.5 Å, with a dipole correction. Its k-mesh is 2×2 shifted for structures and 3×3 shifted for energies, which are extrapolated from a Gaussian smearing of 0.2 eV. Each energy had a search for lower electronic states. rev-vdW-DF2's also tested for a magnet, and the other methods have spin only where it found one. Wavenumbers are with the slab held still, so by the reduced mass the stretch of a bond to one of its atoms is too low, by up to about half where that atom is much the lighter. Reactants and products are each at their lowest found, and apart, from runs that aren't among those timed here. Atoms count as bonded within 1.22 times the sum of their covalent radii plus 0.1 Å, and hollows of different stacking aren't told apart.", "search": "The learned potential PET-MAD began 18 scans and 40 guesses with the bonds half made, and refined the lowest, which it also tried at 24 other places. Another learned potential climbed from 32 copies of the lowest tops. DFT tried 2 of the lowest paths, and a lower one may exist. Moves between sites and conformers are taken to be faster than the step. One calculator jumped between all these structures, which is the likely cause of any warning on its trajectory's energy.", "known_errors": ["Against 15 barriers of small molecules on Ru, Rh, Ir and NiAl, derived from measurements (three are those of functionals that match molecular beams, one of them RPBE), the mean absolute error was 0.41 eV (46% of the mean size) in rev-vdW-DF2, 0.50 (55%) in r²SCAN+rVV10, 0.35 (39%) in optB88-vdW and 0.16 (18%) in RPBE. On average rev-vdW-DF2 put the 7 from the gas 0.56 eV (77%) too low, the 5 splittings on the surface 0.29 eV (31%) too low and the 3 recombinations 0.28 eV (22%) too high. In rev-vdW-DF2, 29 differences between them of over 0.2 eV (0.87 on average) were 58% off, and 86% had the right sign. So rev-vdW-DF2 missed our pass mark (0.2 eV and 25%, with differences under 50% off and 85% right in sign). RPBE met it. Trends between faces are barely tested. No measured case had a halogen, a precursor or a large ligand, or was on Mo or a silicide.", "A random 162 steps were searched again on PET-MAD alone, about three times as hard and from another seed. In rev-vdW-DF2 its top was over 0.1 eV lower (about 14% of a typical barrier) in 24, and that much higher in 11. Only 10 of the lower ones were converged saddles that lead to the products, and those were at most 0.5 eV lower.", "As a test of the program alone, VASP made r²SCAN+rVV10 single points on the same structures for 1099 steps of smaller fragments without spin. Its barriers differed from our DFT code's by a mean 0.004 eV (0.6% of their mean size), and by at most 0.03."], "outcome": "The top is a saddle that was converged on DFT's forces, with a negative curvature along its mode. DFT relaxations from its two sides gave the structures before and after it. Those could stop at 0.05 eV/Å, so either may be a shelf and no true minimum.", "top_above_the_reactants_eV": {"rev-vdW-DF2": 0.88, "r²SCAN+rVV10": 0.9, "optB88-vdW": 0.99, "RPBE": 1.08, "range": "0.20 eV, 21% of their mean size (0.11 eV without RPBE)"}, "reaction_energy_eV": {"rev-vdW-DF2": 0.04, "r²SCAN+rVV10": 0.11, "optB88-vdW": 0.13, "RPBE": 0.28, "range": "0.24 eV, 171% of their mean size (0.09 eV without RPBE)", "signs": "agree"}, "rates": {"about": "By transition-state theory, at kT/h over the highest in free energy of the top and the two sides, with no tunnelling, diffusion or count of equivalent paths. Where two fragments meet, a constant is per site, and is to be multiplied by both coverages. The adsorbate's atoms vibrate harmonically on a rigid slab, with imaginary modes and those under 50 cm⁻¹ raised to that, which understates the entropy of what is loosely bound.", "°C": [200, 300, 400], "forward": {"rev-vdW-DF2_zero_point_change_to_the_top_eV": -0.18, "rev-vdW-DF2_prefactor_over_the_top_at_300_°C_per_s": "3.6e+12", "log10_rate_constant_per_s": {"rev-vdW-DF2": [5.1, 6.4, 7.4], "r²SCAN+rVV10": [4.9, 6.3, 7.3], "optB88-vdW": [3.9, 5.5, 6.6], "RPBE": [2.9, 4.6, 5.9], "range": [2.2, 1.8, 1.5], "range_without_RPBE": [1.2, 0.9, 0.8]}}, "backward": {"rev-vdW-DF2_zero_point_change_to_the_top_eV": -0.02, "rev-vdW-DF2_prefactor_over_the_top_at_300_°C_per_s": "9.3e+12", "log10_rate_constant_per_s": {"rev-vdW-DF2": [4.2, 5.8, 6.9], "r²SCAN+rVV10": [4.8, 6.2, 7.3], "optB88-vdW": [4.0, 5.6, 6.8], "RPBE": [4.6, 6.1, 7.2], "range": [0.8, 0.6, 0.5], "range_without_RPBE": [0.8, 0.6, 0.5]}}}, "in_rev-vdW-DF2": {"apart": {"dmap*": "O to 3 Ni; N to 1 Ni", "CH3N(CH2)CH2CH(CH3)O*": "C to 1 Ni; N to 1 Ni; O to 3 Ni", "H*": "H to 3 Ni"}, "along_the_path": {"before": {"eV_against_the_top_on_the_structures_mesh": -0.88, "parting_C12–H14_Å": 1.1, "bonded": "O to 3 Ni; N to 1 Ni"}, "top": {"eV_against_the_top_on_the_structures_mesh": 0.0, "parting_C12–H14_Å": 1.53, "bonded": "O to 3 Ni; N to 1 Ni; C to 1 Ni; H to 1 Ni"}, "after": {"eV_against_the_top_on_the_structures_mesh": -0.61, "parting_C12–H14_Å": 2.44, "bonded": "O to 3 Ni; N to 1 Ni; C to 1 Ni; H to 3 Ni"}}, "at_the_top": {"bonds_to_the_slab_Å": {"O7–Ni(s)": [1.94, 1.96, 1.99], "N11–Ni(s)": [2.12], "C12–Ni(s)": [2.1], "H14–Ni(s)": [1.55]}, "own_bonds_Å": {"C1–C5": 1.52, "C5–O7": 1.43, "C5–C8": 1.53, "C8–N11": 1.5, "N11–C12": 1.48, "N11–C16": 1.48}, "bader_charge_e": -0.61, "bader_charges_e": {"C1": 0.02, "C5": 0.5, "O7": -1.06, "C8": 0.29, "N11": -0.92, "C12": 0.13, "C16": 0.28}, "work_function_eV": {"clean": 5.33, "with_it": 3.57}, "d_band_centre_of_the_bonded_atoms_when_clean_eV": -1.46, "moment_of_the_cell_μB": {"clean": 41.45, "with_it": 41.08}, "largest_move_of_a_slab_atom_Å": 0.15, "wavenumbers_cm-1": "1030i 73 99 104 176 198 204 222 253 288 300 321 362 415 447 464 522 536 597 701 806 850 899 918 983 986 1039 1071 1105 1114 1126 1161 1208 1262 1292 1310 1349 1362 1385 1401 1409 1419 1427 1432 1441 1680 2869 2876 2893 2914 2937 2942 2956 2999 3009 3011 3018", "structure_Å": "C1 0.00 0.00 3.50; H2 0.65 0.85 3.23; H3 0.08 -0.19 4.58; H4 -1.04 0.27 3.26; C5 0.40 -1.23 2.70; H6 -0.29 -2.06 2.93; O7 0.26 -0.96 1.30; C8 1.84 -1.62 3.02; H9 2.48 -0.74 2.88; H10 1.87 -1.92 4.09; N11 2.48 -2.71 2.21; C12 1.71 -3.97 2.17; H13 0.63 -3.79 2.22; H14 2.46 -4.91 1.23; H15 1.99 -4.65 2.99; C16 3.81 -2.95 2.82; H17 4.42 -2.04 2.75; H18 3.69 -3.24 3.88; H19 4.32 -3.76 2.28; Ni(s) 0.17 -2.36 -0.04; Ni(s) -1.09 -0.15 0.07; Ni(s) 1.50 -0.13 0.04; Ni(s) 2.72 -2.31 0.15; Ni(s) 1.44 -4.46 0.15"}}, "run_times": ["a search for a fragment's poses with the learned potential PET-MAD (83 atoms): 732 s on 16 vCPUs (AMD EPYC).", "a search for a step's saddles with the learned potential PET-MAD (83 atoms): 1,655 s on 16 vCPUs (AMD EPYC).", "rev-vdW-DF2 search for a saddle and its ends in our DFT code, with the learned potential PET-MAD choosing the steps (83 atoms): 778 s on 16 vCPUs (AMD EPYC).", "rev-vdW-DF2 relaxation of a slab in our DFT code (64 atoms): 78 s on 16 vCPUs (AMD EPYC).", "rev-vdW-DF2 single point on a slab in our DFT code, with a search for lower electronic states, 3 runs (64 to 83 atoms): 130 to 168 s each on 16 vCPUs (AMD EPYC, Intel Xeon).", "r²SCAN+rVV10 single point on a slab in our DFT code, with a search for lower electronic states, 2 runs (64 to 83 atoms): 550 to 1,068 s each on 16 vCPUs (Intel Xeon).", "optB88-vdW single point on a slab in our DFT code, with a search for lower electronic states, 2 runs (64 to 83 atoms): 158 to 381 s each on 16 vCPUs (AMD EPYC).", "RPBE single point on a slab in our DFT code, with a search for lower electronic states, 2 runs (64 to 83 atoms): 145 to 316 s each on 16 vCPUs (AMD EPYC, Intel Xeon).", "searches for saddles and their ends with a learned potential, and not DFT (83 atoms): 18 s on one shared H100.", "rev-vdW-DF2 force constants of an adsorbate by finite differences in our DFT code, 4 runs (83 atoms): 655 to 2,333 s each on 16 vCPUs (AMD EPYC, Intel Xeon)."]}